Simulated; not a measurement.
{"formula": "La6PSe5", "space_group": "C2/m", "property": "orbital make-up of the electronic states", "method": {"name": "r²SCAN+rVV10, with Löwdin's projections of the states", "program": "our DFT code", "known_error": "In our tests on 61 crystals, our DFT code and VASP agreed within 0.05 eV on a centre and 1 point on a share nine times in ten, but another choice of orbitals often changes a share by 10 to 60% of itself, and typically moves a centre by 0.1 eV, or by 0.3 for an early metal's d and 0.7 for a metal's p."}, "notes": ["Our DFT code projects the states on free atoms' orbitals, made orthogonal by Löwdin's method, and our own script averages over energy, so counts and shares are approximate.", "A shell's centre is the mean energy of the middle 80% of its filled states, over all its element's atoms, and its marks are the means around their 10% and 90% points. Its count includes its share of the bonds, so a formally empty shell has one too.", "Energies are from the Fermi level, and states are counted down to −12 eV, or −17 for La 5d, P 3p and Se 4p. A shell may have gaps between its marks, so its centre is a mean and needn't be a level. Weight in a distant band can pull a mark far out, and the centre too.", "Densities of states are of both spins, and are converged to about 5%, except beside narrow peaks and in dips. Those at the Fermi level are averaged over about 0.1 eV, so beside a steep edge they take in its tail.", "The rest of the states lies in shells that aren't named, such as most elements' outer s, or in no orbital, as between the atoms. Most metals' empty p shells aren't projected on, so their neighbours' counts and shares take in part of that weight.", "The d shell of La is wide enough to take in part of the neighbours' states, so its weight in the filled states and at the Fermi level can be too high.", "The f shell of La is empty in the free atom, so its count is mixed in from other states, and its weight in the filled states and at the Fermi level depends much on the projection.", "These states are calculated without spin–orbit coupling, which would split Se 4p."], "values": {"filled_shells": {"La 5d": {"electrons_per_atom": 2.1, "centre_eV": null, "lower_mark_eV": null, "upper_mark_eV": -0.3}, "La 4f": {"electrons_per_atom": 0.2, "centre_eV": -2.38, "lower_mark_eV": -4.6, "upper_mark_eV": -0.1}, "P 3p": {"electrons_per_atom": 3.7, "centre_eV": -2.86, "lower_mark_eV": -3.6, "upper_mark_eV": -2.7}, "Se 4p": {"electrons_per_atom": 4.5, "centre_eV": -4.37, "lower_mark_eV": -5.2, "upper_mark_eV": -3.6}}, "states_at_the_fermi_level_per_eV_per_atom": 0.51, "mean_states_per_eV_per_atom_in_ranges_from_the_fermi_level": {"−1.5 to 0 eV": 0.27, "−0.3 to 0 eV": 0.44, "0 to 0.3 eV": 0.57, "0 to 1.5 eV": 1.06}, "shares_at_the_fermi_level_percent": {"La 5d": 73, "La 4f": 16, "Se 4p": 5, "P 3p": 1, "the rest": 5}, "states_at_the_fermi_level_per_eV_per_atom_of_its_element": {"La 5d": 0.74, "La 4f": 0.16, "P 3p": 0.062, "Se 4p": 0.059}}, "structure": {"cell": {"a": 7.444, "b": 12.905, "c": 7.43, "beta": 109.5}, "sites": [["La", "4i", 0.2416, 0, 0.7574], ["La", "8j", 0.242, 0.1609, 0.242], ["P", "2a", 0, 0, 0], ["Se", "2d", 0, 0.5, 0.5], ["Se", "4g", 0, 0.3334, 0], ["Se", "4h", 0, 0.1694, 0.5]], "relaxed_in": "r²SCAN+rVV10", "starting_structure": "a calculated one from the Alexandria database"}, "ground_state": {"method": "r²SCAN+rVV10", "program": "our DFT code", "energy_above_hull_meV_per_atom": 0, "magnetic_order": "none"}, "notes_on_the_results": {"notes": ["Part of La 5d lies far down, among the s bands, which pull its lower mark down to −9.0 eV, and can pull its centre too, which comes out at −3.23 eV, so neither is given as a value.", "Within 1.5 eV of the Fermi level the density of states, per eV and atom and averaged over about 0.1 eV, is highest (4.24) at the upper end of that range. Within 1.5 eV of the Fermi level it is lowest (0.066) at the lower end of that range."]}, "run_times": {"this_property": ["Our DFT code, r²SCAN+rVV10 single point with density of states (12 atoms, 180 k-points, 1,210-point k-mesh for the density of states): 81 s on 16 vCPUs (AMD EPYC)."]}}